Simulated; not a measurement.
{"formula": "HoPdBi", "space_group": "F-43m", "property": "point defect", "of": {"defect": "Bi vacancy"}, "method": {"name": "HSE06 supercell at one k-point, with the atoms held where r²SCAN left them after a search in PBEsol, and corrected for its size", "program": "VASP 6.6.1, with our DFT code for the band gap and the permittivities, and pydefect 0.10.1 for the correction", "known_error": "This sort of defect wasn't checked systematically, but donors' levels deeper than 0.1 eV were 0.3 eV from measured ones on average, and anion vacancies' 0.5 eV; those tests had no host whose gap r²SCAN closes."}, "notes": ["This method can miss carriers that trap themselves on low-spin Co in its oxides, so it may miss one on Pd here, and a shallow level may in truth be deep.", "A shallow level's depth isn't the hybrid's own, since the model takes its mass and permittivity from the study in r²SCAN.", "The remaining notes are on the crystal's structure and ground state.", "Ho is calculated as trivalent, with its 4f electrons held in the core, so their moment and levels are left out. Its PAW file is pslibrary's, regenerated with an added f projector that was set by agreement with VASP.", "The ground state's values with spin–orbit coupling are our DFT code's without it, plus the changes that VASP finds in r²SCAN, since our DFT code can't add it with our PAW files that hold 4f electrons in the core."], "caution": "Some of these results are doubtful; see the notes after them.", "values": {"host_band_gap_eV": 0.14, "stable_charges": [1, 0], "transition_levels": [{"charges": "+1/0", "above_valence_band_eV": 0.14, "below_conduction_band_eV": 0.0, "kind": "shallow donor"}]}, "structure": {"cell": {"a": 6.65}, "sites": [["Ho", "4a", 0, 0, 0], ["Pd", "4c", 0.25, 0.25, 0.25], ["Bi", "4b", 0.5, 0.5, 0.5]], "relaxed_in": "r²SCAN", "starting_structure": "a calculated one from the Materials Project"}, "ground_state": {"method": "r²SCAN", "program": "our DFT code", "energy_above_hull_meV_per_atom": 0, "magnetic_order_without_4f_moments": "none"}, "notes_on_the_results": {"notes": ["Charges from +3 to −1 were calculated, in a supercell of 48 atoms whose images lie 11.5 Å apart. There, at one mean-value k-point, away from Γ, VASP relaxed eleven defect structures with PBEsol, and then, with r²SCAN, the best at each charge that the defect held. A relaxation stops, often at its first step in the second functional, once it is predicted to gain under 4 meV more in the first or 8 meV in the second, and that gain is counted. One that runs out of steps may have up to 50 meV left. The size correction (after Kumagai and Oba) uses a static permittivity of 20, from our DFT code's perturbation theory with r²SCAN. That functional gives this crystal next to no gap, so the permittivity is a rough one, from a coarse k-mesh that avoids the points of high symmetry.", "VASP then ran HSE06 on three of the defect's structures and on the perfect cell, with the atoms held. Those are the states that were stable in r²SCAN or might become so, and the hybrid hasn't tested any other charge. The valence-band top is the perfect cell's highest level, moved by r²SCAN's step from its k-point to the true top, and the gap of 0.1 eV is HSE06's by our DFT code. Spin–orbit coupling is left out, and may narrow that gap by up to about 1 eV. The 4f electrons of Ho are held in the core, so any band edge, level or trapping that they would bring is left out.", "As the Fermi level rises through the gap, the defect's charge goes from +1 to 0. (+1/0) is shallow: no deeper state of its electron was found, and a hydrogen-like model with a calculated band mass of 0.085 free-electron masses binds it by under 0.01 eV. No negative state was found to be stable in the gap (though the crossing (+1/−1) lies only 0.10 eV inside the conduction band).", "Counting from the valence-band top, the study from r²SCAN's energies, in the same gap, has (+1/0) at 0.08 eV.", "At a charge of +1, its 4 nearest Pd (at first 2.88 Å away) move about 0.1 Å outwards, and its 6 nearest Ho (at first 3.33 Å away) move by under 0.05 Å on average.", "With so narrow a gap in r²SCAN the bands are far from parabolic, so the band mass is rough, and so is a shallow level's depth.", "In r²SCAN the crystal's bands meet or nearly do, so its step to the valence-band top is rough.", "The remaining notes are on the crystal's structure and ground state.", "The ground state's bands, in r²SCAN, touch or overlap only slightly, and that functional can close a real gap."]}, "run_times": {"this_property": ["Our DFT code, r²SCAN single point, 2 runs (3 atoms): 5 s (5×5×5 k-mesh) and 10 s (14×14×14 k-mesh) on 4 vCPUs (AMD EPYC).", "Our DFT code, HSE06 single point (3 atoms, 6×6×6 k-mesh): 10 s on 16 vCPUs (AMD EPYC).", "Our DFT code, HSE06 single point with band energies, 3 runs (3 atoms, 6×6×6 k-mesh, bands at 2 k-points): 25 to 27 s each on 16 vCPUs (AMD EPYC), summing to 77 s.", "Our DFT code, r²SCAN single point with band energies (3 atoms, 6×6×6 k-mesh, bands at 4 k-points): 7 s on 4 vCPUs (AMD EPYC).", "Our DFT code, r²SCAN DFPT permittivity and Born charges with their ground state (3 atoms, 5×5×5 k-mesh): 34 s on 4 vCPUs (AMD EPYC).", "Our DFT code, r²SCAN DFPT Γ-point phonons with their ground state (3 atoms, 5×5×5 k-mesh): 57 s on 4 vCPUs (AMD EPYC).", "pydefect, finite-size charge corrections, 16 runs: 2 to 3 s each on 4 vCPUs, summing to 36 s.", "Its runs, timed or not, include those on the perfect crystal, and the semilocal search for the defect's structures."]}}